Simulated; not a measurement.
{"material": "amorphous In₂ZnO₄", "nominal_atomic_percent": {"In": 28.57, "O": 57.14, "Zn": 14.29}, "how_its_cells_were_made": "The learned potential PET-MAD-S 1.6 cooled 6 melts of about 98 atoms (starting temperature 3000 to 3400 K) at 67 to 200 K/ps, with its pressure corrected to DFT's, to 45% of their starting temperature, and then to 300 K in a few ps. VASP, in r²SCAN+rVV10 without spin, then relaxed each glass's atoms and volume at 0 K. Springs kept the hot anions from pairing. So fast a quench leaves more disorder than a real glass has, and the composition may really crystallise or unmix.", "cells": 6, "density": {"method": "The volume that VASP's r²SCAN+rVV10 gave after the learned potential's quench.", "known_error": "It was 4% from the measured density (root mean square) in 45 oxide glasses and dense films.", "g_per_cm3": 6.51}, "thermal_conductivity": {"method": "Calculated by the harmonic theory of Allen and Feldman, in r²SCAN+rVV10 without spin, by our plane-wave PAW DFT code. That relaxed each cell's atoms again at its volume, to 0.003 eV/Å, and found its force constants by perturbation theory, at 500 eV and Γ. They were interpolated to 4×4×4 wavevectors, with the long-ranged forces of the Born charges. A mode's diffusivity sums its couplings to the others by the heat flux, and we gave that sum's delta function a Gaussian's standard deviation of 0.96 to 0.99 meV, which is four spacings of the lower half of the modes. The modes have Bose–Einstein statistics, and the structure is frozen at every temperature. Anharmonicity, the long free paths of sound waves, any electrons' heat and a film's interfaces are left out.", "known_error": "It usually reads low, and it failed its check on films. For about 55 bulk oxide glasses at room temperature, it gave a median 0.8 of the measured value, and 0.65 to 1.1 for eight in ten. About a quarter of those were measured as diffusivities, which we multiplied by our own heat capacities. For 19 oxide and nitride films the median was 0.8 too, but that range was 0.5 to 1.6, and it predicted the changes between one laboratory's films no better than assuming none. In–Zn and In–Ga–Zn oxides read 0.45 to 0.75, and no oxide of Hf or Zr could be checked. Other temperatures are nearly unchecked, and the cold values can be much lower still, as Si₃N₄'s was at 100 K.", "numerical_tests": "In tests on three to fourteen oxide cells each, other k-points, a higher cutoff or HSE06 moved the value at 300 K by under 2%. Twice the atoms moved Al₂O₃'s by 2%, and SiO₂'s by −1 ± 8%. VASP's force constants, with our own sum, agreed within 3% in two cells.", "cautions": ["Some of these results are doubtful; see the notes after them."], "at_300_k_w_per_m_k": 0.791, "its_standard_error_over_the_cells": 0.01, "by_cell_at_300_k_w_per_m_k": {"1": 0.804, "2": 0.816, "3": 0.801, "4": 0.805, "5": 0.743, "6": 0.777}, "thermal_diffusivity_at_300_k_mm2_per_s": 0.311, "by_temperature_w_per_m_k": {"100 K": 0.454, "150 K": 0.591, "200 K": 0.685, "250 K": 0.748, "300 K": 0.791, "400 K": 0.842, "500 K": 0.869, "600 K": 0.885}, "notes_on_the_results": {"cautions": ["In cell 4, the Bragg reflections are near or over our limit for a glass, so there may be some crystalline order.", "In cell 6, some interpolated modes away from Γ are imaginary, and are left out."]}}, "minimum_thermal_conductivity": {"method": "Cahill and Pohl's formula, for comparison, with the speeds of sound from Voigt's averages of VASP's r²SCAN+rVV10 elastic constants. For those a learned potential proposed how the ions follow a strain.", "known_error": "For about 75 oxides and nitrides, the value at 300 K was a median 1.0 times the measured one, and 0.7 to 1.6 for eight in ten. Such cells' Young's moduli average about a fifth under the measured ones, so the speeds are probably a tenth low.", "longitudinal_and_transverse_speeds_km_per_s": [5.01, 2.48], "at_300_k_w_per_m_k": 0.9, "at_high_temperature_w_per_m_k": 1.0}, "thermodynamics": {"method": "Our harmonic sums over the same r²SCAN+rVV10 modes of our DFT code, at constant volume.", "known_error": "They weren't checked against measurements. They leave out anharmonicity, expansion, the glass transition and the configurational entropy.", "heat_capacity_j_per_g_k": {"100 K": 0.182, "150 K": 0.261, "200 K": 0.32, "250 K": 0.361, "300 K": 0.391, "400 K": 0.427, "500 K": 0.446, "600 K": 0.457}, "vibrational_entropy_at_300_k_j_per_k_and_mole_of_atoms": 23.0, "zero_point_energy_mev_per_atom": 58.6}, "vibrations": {"method": "Our sums over the same harmonic r²SCAN+rVV10 modes and Allen–Feldman diffusivities of our DFT code, with the cells pooled. A participation ratio is 1 where all atoms share a mode's energy equally.", "known_error": "They weren't checked against measurements. In four cells of various glasses, VASP's wavenumbers agreed within about 5 cm⁻¹ (root mean square). So small a cell describes the lowest band poorly, and overstates a localised mode's participation ratio.", "columns": ["per cent of the modes", "their mean diffusivity in mm²/s", "per cent of the conductivity at 300 K", "their mean participation ratio at Γ", "per cent of the infrared intensity at Γ, by the Born charges of every cell"], "by_wavenumber_per_cm": {"0 to 50": [2.0, 0.83, 6.5, 0.15, 0.3], "50 to 100": [10.6, 0.444, 18.6, 0.3, 1.2], "100 to 150": [13.4, 0.396, 20.6, 0.33, 2.0], "150 to 200": [10.0, 0.362, 13.6, 0.36, 3.7], "200 to 250": [8.5, 0.247, 7.7, 0.35, 5.4], "250 to 300": [6.7, 0.168, 3.9, 0.3, 9.8], "300 to 350": [6.8, 0.214, 4.8, 0.25, 14.9], "350 to 400": [6.6, 0.261, 5.3, 0.27, 18.8], "400 to 450": [7.3, 0.286, 5.9, 0.28, 17.6], "450 to 500": [7.1, 0.266, 5.0, 0.28, 10.7], "500 to 550": [6.8, 0.237, 3.9, 0.26, 6.2], "550 to 600": [6.2, 0.19, 2.6, 0.21, 4.9], "600 to 650": [5.2, 0.12, 1.2, 0.14, 2.9], "650 to 700": [2.6, 0.059, 0.3, 0.07, 1.6], "700 to 750": [0.2, 0.004, 0.0, 0.03, 0.1], "750 to 800": [0.1, 0.001, 0.0, 0.02, 0.1]}}, "dielectric_response": {"method": "Perturbation theory in r²SCAN+rVV10 by our DFT code, on a shifted 2×2×2 mesh, with the ions' part from the harmonic modes at Γ. One soft mode can dominate that part in a cell, so these are medians over every cell.", "known_error": "These weren't themselves checked against measurements. In 356 oxide cells both constants were a median 2% above those of a method in VASP, whose static constant erred by about 25% against measured oxides. That one was 1.6 to 1.8 times too high for five of nine films with much La or Zr, and only 0.4 to 0.6 of the four highest measured constants, those of Nb₂O₅, SrTa₂O₆, LaLuO₃ and a bismuth borate.", "electronic_dielectric_constant": 4.51, "static_dielectric_constant": 14.6, "mean_born_charges_e": {"In": 3.19, "O": -2.13, "Zn": 2.15}}, "notes_on_the_results": {"remarks": ["2 of the 6 melts showed Bragg peaks at first, and ended amorphous only when cooled again, faster."]}, "run_times": ["r²SCAN+rVV10 relaxation, perturbation theory with a field and Allen–Feldman sums in our DFT code, 6 runs (98 atoms): 635 to 749 s each on 16 vCPUs (AMD EPYC)."]}